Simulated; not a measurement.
{"formula": "LuNbO4", "space_group": "I4_1/a", "property": "point defect", "of": {"defect": "interstitial O"}, "method": {"name": "r²SCAN supercell at one k-point, searched from several starting structures in PBEsol, relaxed in VASP, given its energies by single points in our DFT code, corrected for its size, and set against HSE06's band edges", "program": "VASP 6.6.1 for the supercells' structures, with our DFT code for their energies, our DFT code for the band edges and the permittivity, and pydefect 0.10.1 for the correction", "known_error": "This sort of defect wasn't checked systematically, but donors' levels deeper than 0.1 eV were 0.4 eV from measured ones on average, and anion vacancies' 0.6 eV; formation energies were 0.5 eV off for Schottky and Frenkel pairs, nearly all in halides, and a like calculation of neutral oxygen vacancies was 0.8 eV off. All those tests but the oxygen vacancies' had VASP's energies for the supercells, and not our DFT code's. The cells weren't relaxed again in our DFT code, which would usually change the energies only slightly. A capture's relaxation and emission peak are more sensitive to that."}, "notes": ["Charges from +2 to −2 were calculated, in a supercell of 60 atoms whose images lie 9.8 Å apart. There, at one mean-value k-point, away from Γ, VASP relaxed 16 defect structures with PBEsol, and then, with r²SCAN, the best at each charge that the defect held. A relaxation stops, often at its first step in the second functional, once it is predicted to gain under 4 meV more in the first or 8 meV in the second, and that gain is counted. One that runs out of steps may have up to 50 meV left. The size correction (after Kumagai and Oba) uses a static permittivity of 15 to 23 by axis.", "The remaining notes are on the crystal's structure and ground state.", "In a wide-gap oxide of Ti, V, Nb, Ta, Mo or W, the gap in r²SCAN is typically 0 to 15% below the measured edge of absorption, by our tests."], "caution": "Some of these results are doubtful; see the notes after them.", "values": {"host_band_gap_eV": 5.35, "stable_charges": [2, 1, 0, -2], "transition_levels": [{"charges": "+2/+1", "above_valence_band_eV": 0.78, "below_conduction_band_eV": 4.58}, {"charges": "+1/0", "above_valence_band_eV": 0.98, "below_conduction_band_eV": 4.37}, {"charges": "0/-2", "above_valence_band_eV": 2.56, "below_conduction_band_eV": 2.79}], "formation_energy_with_fermi_level_at_valence_band_top_eV": {"+2": 1.1, "+1": 1.88, "0": 2.85, "-1": 5.56, "-2": 7.97}, "formation_energy_with_fermi_level_in_mid_gap_eV": 2.62, "growth_for_these_energies": {"favours_the_defect": "most", "chemical_potentials_from_elements_at_0_K_eV": {"O": -1.1}, "in_equilibrium_with": ["O₂ gas at 1000 K and 1 bar"]}, "opposite_growth": {"chemical_potentials_from_elements_at_0_K_eV": {"O": -4.3}, "in_equilibrium_with": ["solid Lu₂O₃ from the Materials Project", "solid NbO from the Materials Project"], "adds_to_formation_energy_eV": 3.2}, "unpaired_electrons": {"+2": 0, "+1": 1, "0": 0, "-2": 0}, "capture_of_a_carrier": {"charge_before": -1, "captures": "hole", "zero_phonon_line_eV": 2.7, "relaxation_energy_eV": null, "mean_phonon_energy_meV": null, "huang_rhys_factor": null, "classical_barrier_to_nonradiative_capture_eV": null, "emission_peak_if_radiative_eV": null, "emission_width_at_300_K_eV": null}}, "structure": {"origin_choice": 2, "cell": {"a": 5.134, "c": 10.816}, "sites": [["Lu", "4a", 0, 0.25, 0.125], ["Nb", "4b", 0, 0.25, 0.625], ["O", "16f", 0.1828, 0.0024, 0.2845]], "relaxed_in": "r²SCAN", "starting_structure": "a guess, made by putting other elements into another crystal's structure, and relaxing or resizing it with learned potentials"}, "ground_state": {"method": "r²SCAN", "program": "our DFT code", "energy_above_hull_meV_per_atom": 0, "magnetic_order": "none"}, "notes_on_the_results": {"notes": ["Aligned by the mean electrostatic potential, HSE06's valence-band top lies 0.72 eV below r²SCAN's, and its conduction-band bottom 0.46 eV above r²SCAN's, whose gap is 4.16 eV with the supercell's settings. Unless it is said below, a deep level stays put while those edges move, so its depth changes by that edge's shift.", "The formation energies and levels are from single points in our DFT code with r²SCAN, at the same k-point, on the structures that VASP relaxed: the perfect cell's and the defect's at charges of +2, +1, 0, −1 and −2. The elements' energies are our DFT code's too, as the chemical potentials are. The structures, the spins, the orbitals that decide which states count and the relaxation that follows a capture are VASP's. So are r²SCAN's own gap and band edges above, and the energy by which the perfect crystal traps a carrier, which therefore compares only roughly with the energies here.", "The level (0/−2) takes more than one electron at once (negative U), and there the charge −1 lies 0.14 eV higher.", "At a charge of −2, it has 2 Nb at 2.07 to 2.11 Å, 5 O at 2.32 to 2.52 Å and 2 Lu at 2.38 to 2.62 Å. At a charge of 0, it has 1 O at 1.49 Å. At a charge of +1, with one unpaired electron and 55% of the atoms' spin on two O, it has 1 O at 1.39 Å. At a charge of +2, it has 2 O at 1.45 to 1.51 Å.", "From its element at 0 K, whatever else that would form, it costs 1.10 eV less.", "At a charge of −1 the defect can capture a hole from the valence-band top, which frees 2.70 eV. The energy that the atoms then give to phonons is uncertain, since before they move the captured carrier may lie partly in a band, so it isn't given, and nor is what follows from it. Any error in HSE06's gap passes into these energies. This capture is at the level (0/−1), 2.70 eV above the valence-band top and 2.65 eV below the conduction-band bottom. That isn't among the levels above, since the state at a charge of −1 misses being stable by 0.14 eV where it comes nearest. In that state, with one unpaired electron and 86% of the atoms' spin on two O, it has 3 O at 2.01 to 2.44 Å, 2 Nb at 2.02 to 2.14 Å and 1 Lu at 2.29 Å, and one O atom has moved 0.8 Å away from it. The hole is taken from its band's edge, though by this method it first traps itself in this crystal, by 0.35 eV, which would lower the zero-phonon line by as much.", "O₂ is taken as no richer than at 1000 K and 1 bar, and all else is at 0 K. With the Fermi level less than 1.37 eV below the conduction-band bottom its energy is below zero, so it would form until it had pushed the Fermi level back.", "The charge +1 is stable by only 0.10 eV, which is within this method's error, so it may not be stable at all. Each charge's spin was chosen at a k-point that splits degenerate levels, and in PBEsol unless another came close there, so a higher one may be the true one. Only its likeliest places were calculated, so a lower one may have been missed. Only the nearest neighbours are listed, so longer bonds may be left out. In such a compound of Nb, HSE06's gap may be too wide as well as too narrow, and the levels' depths err with it. The edges' error also passes into the formation energies of charged states, and of those with a shallow or localised carrier.", "Another form of this crystal is 2 meV per atom lower, so this one may be unstable to a distortion that this supercell can't hold."]}, "run_times": {"this_property": ["Our DFT code, r²SCAN single point (12 atoms, 75 k-points): 7 s on 4 vCPUs (AMD EPYC).", "Our DFT code, HSE06 single point with band energies (12 atoms, 32 k-points, bands at 2 k-points): 26 s on 16 vCPUs (AMD EPYC).", "Our DFT code, r²SCAN single point with band energies (12 atoms, 128 k-points, bands at 4 k-points): 8 s on 4 vCPUs (AMD EPYC).", "Our DFT code, r²SCAN DFPT Γ-point phonons, permittivity and Born charges with their ground state (12 atoms, 75 k-points, further k-points of its own for the field's response): 24 s on 16 vCPUs (AMD EPYC).", "pydefect, finite-size charge corrections, 18 runs: 2 to 3 s each on 4 vCPUs, summing to 45 s.", "Our DFT code, r²SCAN single point, 6 runs (1 k-point): from 14 s (61 atoms) to 28 s (61 atoms, spin-polarised, charged cell) on 4 vCPUs (Intel Xeon), summing to 2.0 min.", "Its runs, timed or not, include those on the perfect crystal, and any on an element, but not those behind its hull of competing phases."]}}